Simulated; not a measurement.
{"formula": "Ti5Ni2Ge", "space_group": "I4/mcm", "property": "electric field gradients and quadrupole couplings", "method": {"name": "r²SCAN", "program": "our DFT code", "known_error": "In our tests on 74 crystals, 83 quadrupole couplings of various elements lay typically 10% from the measured ones, and within 25% four times in five, though small ones can be far off."}, "notes": ["The gradients are for atoms at rest. Vzz is the tensor's principal value of largest size. A coupling is the size of eQVzz/h, for the isotope's tabulated quadrupole moment Q (Stone, IAEA, INDC(NDS)-0833, 2021). A site's number counts its element's sites in the structure's order.", "The gradient at Ni is less sure than the known error says. In our repeats of gradients over 0.3 × 10²¹ V/m² that passed our other checks, our DFT code's and VASP's sizes differed by over a quarter at 17 of 48 sites of Ni and 12 of 44 of Ir, against 4% of all others."], "caution": "Some of these results are doubtful; see the notes after them.", "values": {"sites": {"Ti1": {"Vzz_1e21_V_per_m2": 3.15, "asymmetry": 0.0, "Vzz_axis": "along c", "isotope": "49Ti", "quadrupole_coupling_size_MHz": 18.8, "highest_NQR_line_MHz": 4.03}, "Ti2": {"Vzz_1e21_V_per_m2": -2.24, "asymmetry": 0.53, "Vzz_axis": "at 58° to its shortest bond (to Ge)", "isotope": "49Ti", "quadrupole_coupling_size_MHz": 13.4, "highest_NQR_line_MHz": 2.79}, "Ni": {"Vzz_1e21_V_per_m2": 7.93, "asymmetry": 0.18, "isotope": "61Ni", "quadrupole_coupling_size_MHz": 31.1, "highest_NQR_line_MHz": 15.6}, "Ge": {"Vzz_1e21_V_per_m2": 7.08, "asymmetry": 0.0, "isotope": "73Ge", "quadrupole_coupling_size_MHz": 33.5, "highest_NQR_line_MHz": 5.59}}}, "structure": {"cell": {"a": 6.174, "c": 12.665}, "sites": [["Ti", "4c", 0, 0, 0], ["Ti", "16l", 0.157, 0.657, 0.1534], ["Ni", "8h", 0.3658, 0.8658, 0], ["Ge", "4a", 0, 0, 0.25]], "relaxed_in": "r²SCAN", "starting_structure": "a calculated one from the Alexandria database"}, "ground_state": {"method": "r²SCAN", "program": "our DFT code", "energy_above_hull_meV_per_atom": 69, "magnetic_order": "none"}, "notes_on_the_results": {"notes": ["At Ni and Ge, a coarser mesh of k-points may change the gradient by up to a quarter, or by 0.04 × 10²¹ V/m² where it is small."]}, "run_times": {"this_property": ["Our DFT code, r²SCAN single point with electric field gradients (16 atoms, 864 k-points): 29 s on 16 vCPUs (Intel Xeon).", "Our DFT code, r²SCAN single point with electric field gradients (16 atoms, 392 k-points): 51 s on 4 vCPUs (Intel Xeon).", "Together these used 11 vCPU-minutes."]}}